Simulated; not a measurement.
{"material": "amorphous TiO₂", "defect": "Ir in place of Ti", "method": "These results are calculated by density functional theory, in the hybrid HSE06 unless a key names another functional. The film is modelled by 6 periodic cells, with no surface, which were chosen from 8 for a low energy and a wide gap. First the learned potential PET-MAD-S 1.6 quenched them from the melt at about 50 K/ps, with springs to keep hot anions from pairing. r²SCAN then aged each by keeping whichever of over 100 local disturbances lowered it, and r²SCAN+rVV10 relaxed it to zero stress. Plain r²SCAN then relaxed its atoms once more. Each site is a random Ti atom of a cell. The film only relaxes about the defect, and isn't melted or annealed with it, so an impurity that was there during growth may be bonded otherwise. Our plane-wave PAW DFT code relaxed each charge at fixed volume and spin, first in r²SCAN (500 eV) from distorted starts and from the neighbouring charges' structures, and then in HSE06 (450 eV) from the best of those, at Γ. Spin–orbit coupling and zero-point motion are left out. Charged cells have Kumagai and Oba's correction, and vertical levels that of Gake et al., both in our own code, with the film's dielectric constants from perturbation theory in r²SCAN, at Γ in one to three of its cells.", "known_error": "In our tests, mostly on vacancies, H and main-group guests in oxides and nitrides, a site's thermodynamic level in HSE06 moved by 0.05 eV in VASP at the same structures (root mean square), by 0.2 in a cell four times as large, and by 0.2 with 60% more starts, which moved a mean of six sites by 0.1. Most hardly moved, and a few by 1 eV or more. Those starts moved HSE06's vertical levels by 0.4 eV, and formation energies in both HSE06 and r²SCAN by 0.2, apart from two sites in Si₃N₄. Where we compared them, HSE06's gaps of such cells lay from about 1.5 eV under measured ones (SiO₂ and AlN) to about 1 over (Nb₂O₅), so whether a level near an edge is in a real film's gap isn't settled.", "check_against_measurements": "In HSE06, eleven vertical levels in amorphous oxides were 0.9 eV from measured absorption, photoemission and detrapping energies (root mean square), which misses our bar of 0.6, though an absorption also has the attraction that these leave out. The error in a change was 1.2 eV, against 2.1 for predicting none. HSE06's thermodynamic levels in two silicate glasses failed against redox potentials in melts: under 80% of pairs were in order, and changes were worse than predicting none. A melt compensates each charge and these cells don't, and the errors follow the defect's charge, by about 1 eV for each unit.", "definitions": "A level is the Fermi level at which two relaxed charges are equal in energy, whatever barrier lies between them. A vertical level keeps the atoms of its first charge, and has no attraction between electron and hole. Each method's edges are its own highest filled and lowest empty levels of the same cell with nothing added. They can be tail states, and they and the film's own traps can lie on the miscoordinated atoms that a fast quench leaves. U is the level at which a charge gains an electron less that at which it loses one. It is given only at sites where every carrier is on or beside the defect, and the spin on the Ir changes in both steps with no bond between anions made or broken, so its mean needn't be the difference of the mean levels. A carrier counts as spread if under about half of it lies in a sphere of 15 atoms' volume. So small a cell can't hold a shallow, hydrogen-like state. A state with no unpaired electron is spin-restricted. Each method has its own state of each charge, which is the lowest that it found, except that one with a spread carrier has to be 0.7 eV lower to count, and one with a carrier trapped elsewhere 0.5 eV. Charges that weren't tried can be lower, as the film itself can trap further carriers. A bond is any contact within 0.45 Å of the covalent radii's sum that no third atom bridges at over 80°. Formation energies have the Fermi level at the method's own valence edge, and exchange atoms with fcc Ir and ω-Ti. They leave out what the glass itself gained, where undoing the defect shows a gain. If the Ir held all the change, its formal valence would be the charge plus 4.", "charges_tried": ["+1", "0", "−1", "−2", "−3"], "sites": 6, "levels": [{"charges": "+1/0", "above_valence_edge_in_hse06_ev": {"mean": 2.01, "standard_deviation": 0.17, "sites": 6}, "below_conduction_edge_in_hse06_ev": {"mean": 2.23, "standard_deviation": 0.18, "sites": 6}, "above_valence_edge_by_site_in_hse06_ev": [1.85, 1.83, 2.16, 2.24, 1.95, 2.04], "above_valence_edge_in_r2scan_ev": {"mean": 1.4, "standard_deviation": 0.18, "sites": 6}}, {"charges": "0/−1", "above_valence_edge_in_hse06_ev": {"mean": 2.37, "standard_deviation": 0.16, "sites": 6}, "below_conduction_edge_in_hse06_ev": {"mean": 1.87, "standard_deviation": 0.15, "sites": 6}, "above_valence_edge_by_site_in_hse06_ev": [2.23, 2.54, 2.46, 2.56, 2.25, 2.2], "above_valence_edge_in_r2scan_ev": {"mean": 1.75, "standard_deviation": 0.17, "sites": 6}}, {"charges": "−1/−2", "above_valence_edge_in_hse06_ev": {"mean": 3.56, "standard_deviation": 0.39, "sites": 6}, "below_conduction_edge_in_hse06_ev": {"mean": 0.68, "standard_deviation": 0.41, "sites": 6}, "above_valence_edge_by_site_in_hse06_ev": [3.52, 3.91, 2.89, 3.35, 3.8, 3.87], "above_valence_edge_where_all_carriers_are_on_or_beside_the_defect_in_hse06_ev": {"mean": 3.56, "standard_deviation": 0.44, "sites": 5}, "above_valence_edge_in_r2scan_ev": {"mean": 2.89, "standard_deviation": 0.46, "sites": 6}, "notes_on_hse06": ["At 1 of the 6 sites a carrier lies mainly on the film's atoms beyond the defect's first neighbours at charge −2, in a trap that the film has anyway or that the defect made."]}, {"charges": "−2/−3", "above_valence_edge_in_hse06_ev": {"mean": 3.56, "standard_deviation": 0.24, "sites": 6}, "below_conduction_edge_in_hse06_ev": {"mean": 0.69, "standard_deviation": 0.25, "sites": 6}, "above_valence_edge_by_site_in_hse06_ev": [3.9, 3.58, 3.23, 3.38, 3.52, 3.73], "above_valence_edge_where_all_carriers_are_on_or_beside_the_defect_in_hse06_ev": {"mean": 3.46, "standard_deviation": 0.21, "sites": 4}, "above_valence_edge_in_r2scan_ev": {"mean": 2.8, "standard_deviation": 0.36, "sites": 6}, "notes_on_hse06": ["At 1 of the 6 sites a carrier lies mainly on the film's atoms beyond the defect's first neighbours at charge −2 and −3, in a trap that the film has anyway or that the defect made.", "At 1 of the 6 sites a carrier lies mainly on the film's atoms beyond the defect's first neighbours at charge −3, in a trap that the film has anyway or that the defect made."]}, {"charges": "−1/−3", "above_valence_edge_in_hse06_ev": {"mean": 3.56, "standard_deviation": 0.29, "sites": 6}, "below_conduction_edge_in_hse06_ev": {"mean": 0.68, "standard_deviation": 0.3, "sites": 6}, "above_valence_edge_by_site_in_hse06_ev": [3.71, 3.75, 3.06, 3.36, 3.66, 3.8], "above_valence_edge_where_all_carriers_are_on_or_beside_the_defect_in_hse06_ev": {"mean": 3.47, "standard_deviation": 0.33, "sites": 4}, "above_valence_edge_in_r2scan_ev": {"mean": 2.85, "standard_deviation": 0.37, "sites": 6}, "notes_on_hse06": ["At 2 of the 6 sites a carrier lies mainly on the film's atoms beyond the defect's first neighbours at charge −3, in a trap that the film has anyway or that the defect made."]}], "vertical_levels": [{"from_charge": "+1", "to_charge": "0", "above_valence_edge_in_hse06_ev": {"mean": 2.97, "standard_deviation": 0.28, "sites": 6}, "below_conduction_edge_in_hse06_ev": {"mean": 1.27, "standard_deviation": 0.3, "sites": 6}, "above_valence_edge_by_site_in_hse06_ev": [2.86, 2.68, 3.2, 3.12, 2.65, 3.33]}, {"from_charge": "0", "to_charge": "+1", "above_valence_edge_in_hse06_ev": {"mean": 0.98, "standard_deviation": 0.1, "sites": 6}, "below_conduction_edge_in_hse06_ev": {"mean": 3.26, "standard_deviation": 0.1, "sites": 6}, "above_valence_edge_by_site_in_hse06_ev": [0.92, 1.1, 0.91, 1.12, 0.91, 0.93]}, {"from_charge": "0", "to_charge": "−1", "above_valence_edge_in_hse06_ev": {"mean": 3.17, "standard_deviation": 0.27, "sites": 6}, "below_conduction_edge_in_hse06_ev": {"mean": 1.07, "standard_deviation": 0.26, "sites": 6}, "above_valence_edge_by_site_in_hse06_ev": [2.93, 3.18, 3.53, 3.46, 2.93, 2.99]}, {"from_charge": "−1", "to_charge": "0", "above_valence_edge_in_hse06_ev": {"mean": 1.56, "standard_deviation": 0.17, "sites": 6}, "below_conduction_edge_in_hse06_ev": {"mean": 2.69, "standard_deviation": 0.16, "sites": 6}, "above_valence_edge_by_site_in_hse06_ev": [1.54, 1.87, 1.4, 1.53, 1.56, 1.43]}, {"from_charge": "−2", "to_charge": "−1", "above_valence_edge_in_hse06_ev": {"mean": 2.2, "standard_deviation": 0.37, "sites": 5}, "below_conduction_edge_in_hse06_ev": {"mean": 2.04, "standard_deviation": 0.38, "sites": 5}, "above_valence_edge_by_site_in_hse06_ev": [null, 2.67, 1.69, 1.98, 2.33, 2.32], "notes_on_hse06": ["At 1 of the 6 sites there is no value, as a carrier lay away from the defect, the orbital nearest the gap wasn't the defect's, the changed state wasn't found on it, or a calculation failed. The mean leaves such sites out."]}, {"from_charge": "−2", "to_charge": "−3", "above_valence_edge_in_hse06_ev": {"mean": 4.14, "standard_deviation": 0.18, "sites": 2}, "below_conduction_edge_in_hse06_ev": {"mean": 0.11, "standard_deviation": 0.21, "sites": 2}, "above_valence_edge_by_site_in_hse06_ev": [null, null, 4.01, 4.27, null, null], "notes_on_hse06": ["At 4 of the 6 sites there is no value, as a carrier lay away from the defect, the orbital nearest the gap wasn't the defect's, the changed state wasn't found on it, or a calculation failed. The mean leaves such sites out.", "At 1 of the 6 sites it lies within the conduction band."]}, {"from_charge": "−3", "to_charge": "−2", "above_valence_edge_in_hse06_ev": {"mean": 2.49, "standard_deviation": 0.24, "sites": 4}, "below_conduction_edge_in_hse06_ev": {"mean": 1.74, "standard_deviation": 0.26, "sites": 4}, "above_valence_edge_by_site_in_hse06_ev": [null, null, 2.44, 2.65, 2.16, 2.69], "notes_on_hse06": ["At 2 of the 6 sites there is no value, as a carrier lay away from the defect, the orbital nearest the gap wasn't the defect's, the changed state wasn't found on it, or a calculation failed. The mean leaves such sites out."]}], "u_by_charge_in_hse06_ev": {"0": {"mean": 0.36, "standard_deviation": 0.18, "sites": 6}, "−1": {"mean": 1.16, "standard_deviation": 0.53, "sites": 5}, "−2": {"mean": -0.01, "standard_deviation": 0.27, "sites": 4}}, "states_in_hse06": [{"charge": "+1", "sites_by_where_its_carriers_lie": {"on or beside the defect": 6}, "sites_where_it_is_the_lowest_of_the_charges_tried_somewhere_in_the_gap": 6, "sites_by_unpaired_electrons": {"2": 5, "0": 1}, "sites_by_element_with_most_spin": {"Ir": 5}, "spin_on_the_added_Ir_where_the_state_has_unpaired_electrons": {"mean": 1.06, "standard_deviation": 0.09, "sites": 5}, "bonds_of_the_added_Ir": {"O": {"mean_number": 5.8, "mean_length_angstrom": 1.96}}, "formation_energy_in_r2scan_ev": {"mean": 7.37, "standard_deviation": 0.27, "sites": 6}}, {"charge": "0", "sites_by_where_its_carriers_lie": {"on or beside the defect": 6}, "sites_where_it_is_the_lowest_of_the_charges_tried_somewhere_in_the_gap": 6, "sites_by_unpaired_electrons": {"1": 6}, "sites_by_element_with_most_spin": {"Ir": 6}, "spin_on_the_added_Ir_where_the_state_has_unpaired_electrons": {"mean": 0.65, "standard_deviation": 0.03, "sites": 6}, "bonds_of_the_added_Ir": {"O": {"mean_number": 6.0, "mean_length_angstrom": 2.0}}, "formation_energy_in_r2scan_ev": {"mean": 8.77, "standard_deviation": 0.36, "sites": 6}}, {"charge": "−1", "sites_by_where_its_carriers_lie": {"on or beside the defect": 6}, "sites_where_it_is_the_lowest_of_the_charges_tried_somewhere_in_the_gap": 6, "sites_by_unpaired_electrons": {"0": 6}, "bonds_of_the_added_Ir": {"O": {"mean_number": 5.8, "mean_length_angstrom": 2.03}}, "formation_energy_in_r2scan_ev": {"mean": 10.52, "standard_deviation": 0.42, "sites": 6}}, {"charge": "−2", "sites_by_where_its_carriers_lie": {"on or beside the defect": 5, "some trapped elsewhere in the film": 1}, "sites_where_it_is_the_lowest_of_the_charges_tried_somewhere_in_the_gap": 3, "sites_by_unpaired_electrons": {"1": 6}, "sites_by_element_with_most_spin": {"Ir": 5, "Ti": 1}, "the_guests_spin_and_bonds_are_of": "the 5 of these sites with no carrier elsewhere", "spin_on_the_added_Ir_where_the_state_has_unpaired_electrons": {"mean": 0.73, "standard_deviation": 0.03, "sites": 5}, "bonds_of_the_added_Ir": {"O": {"mean_number": 4.6, "mean_length_angstrom": 2.02}}, "formation_energy_in_r2scan_ev": {"mean": 13.41, "standard_deviation": 0.2, "sites": 6}}, {"charge": "−3", "sites_by_where_its_carriers_lie": {"on or beside the defect": 4, "some trapped elsewhere in the film": 2}, "sites_where_it_is_the_lowest_of_the_charges_tried_somewhere_in_the_gap": 6, "sites_by_unpaired_electrons": {"0": 4, "2": 2}, "sites_by_element_with_most_spin": {"Ti": 1, "Ir": 1}, "the_guests_spin_and_bonds_are_of": "the 4 of these sites with no carrier elsewhere", "bonds_of_the_added_Ir": {"O": {"mean_number": 4.0, "mean_length_angstrom": 2.0}}, "formation_energy_in_r2scan_ev": {"mean": 16.21, "standard_deviation": 0.42, "sites": 6}}], "film": {"cells": 6, "atoms_in_a_cell": {"O": 72, "Ti": 36}, "atoms_of_all_its_cells_by_number_of_bonds_in_r2scan": {"O": {"2": 92, "3": 292, "4": 48}, "Ti": {"4": 3, "5": 57, "6": 137, "7": 19}}, "density_in_r2scan_rvv10_g_per_cm3": 3.85, "static_dielectric_constant_in_r2scan": 33.0, "electronic_dielectric_constant_in_r2scan": 5.6, "gap_in_hse06_ev": 4.24, "gap_in_r2scan_ev": 2.98, "cells_found_to_trap_one_hole_stably_with_nothing_added_in_hse06": "6 of 6", "level_of_that_hole_above_valence_edge_in_hse06_ev": {"mean": 1.12, "standard_deviation": 0.08, "sites": 6}, "cells_found_to_trap_one_electron_stably_with_nothing_added_in_hse06": "6 of 6", "level_of_that_electron_above_valence_edge_in_hse06_ev": {"mean": 3.54, "standard_deviation": 0.08, "sites": 6}}, "run_times": ["a batch of r²SCAN relaxations in our DFT code, 148 runs (108 atoms): 12 to 613 s each on 16 vCPUs (AMD EPYC, Intel Xeon).", "a batch of HSE06 relaxations in our DFT code, 50 runs (108 atoms): 41 to 621 s each on 16 vCPUs (AMD EPYC).", "a batch of HSE06 single points in our DFT code, 6 runs (108 atoms): 419 to 641 s each on 16 vCPUs (AMD EPYC)."]}